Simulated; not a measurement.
{"material": "amorphous Si₀.₈P₀.₂O₂.₁ on GaAs", "family": "amorphous insulators on silicon, germanium and other cubic channels", "design": {"channel": "GaAs", "host": "Si", "guest": "P", "share": 0.2, "nitrogen": 0}, "what": "one cell of amorphous Si₀.₈P₀.₂O₂.₁", "formula": "O84P8Si32", "method": "Quenched from the melt with the learned potential PET-MAD, which also gave the vibrations, and relaxed with its cell in r²SCAN (our DFT code). The gap with vibrations is from one snapshot, so its difference from the gap at rest is noisy. A gap is at Γ. It passes over one filled level for every 20 anions, and up to as many empty ones that are spread over fewer than ten atoms. The optical permittivity is from r²SCAN in VASP.", "check_against_measurements": {"summary": "This method failed its check, against internal photoemission from one group on 12 channels and photoemission from seven groups on silicon. Between channels, a change in the insulator's conduction edge over the channel's valence edge was 0.68 eV off (root mean square), where 0.5 was allowed and predicting no change gives 0.70. A change of insulator was 0.69 eV off for electrons, against 0.64, and 0.87 for holes, against 0.92. Without silica, both were about twice as far off as predicting no change. Against internal photoemission, the conduction edges of insulators other than silica lay 0.5 eV too low on silicon, on average, and 0.5 eV too high on germanium. Barriers for holes were 0.7 eV too high on average, and Al₂O₃'s and HfO₂'s on silicon 0.9 to 2.3 eV too high. Nine of the alloy channels weren't compared, SiGe among them. The channel's gap, which the barrier for electrons subtracts, is unchecked, as are the density, the permittivity and the bonds.", "properties": {}}, "caveats": ["By our own rule, a cell is partly crystallised if its cations' strongest Bragg peak is over half a perfect crystal's. Glassy ones have 0.15 to 0.4 of it, and some lie between.", "The hybrid's gaps of these glasses can miss those of real films by about 2 eV either way. Silica's is 9.9 eV against a measured 8.9 (Afanas'ev and Stesmans, 2000)."], "quench_ps": 13.8, "partly_crystallised": false, "density_g_cm3": 2.113, "optical_permittivity_zz": 2.056, "gap_ev": {"r2scan": 5.675, "hse06": 6.761, "dielectric_dependent_pbe0": 9.963, "dielectric_dependent_pbe0_with_vibrations": 9.387}, "cations": {"P": {"anions_around": 4.0, "median_bond_angstrom": 1.568}, "Si": {"anions_around": 4.062, "median_bond_angstrom": 1.618}}, "largest_force_left_ev_angstrom": 0.042, "structure_from_learned_potential": {"lattice_angstrom": [[12.66, 0.0, 0.0], [0.0, 12.66, 0.0], [0.0, 0.0, 12.66]], "sites_fractional": [["O", 0.0926, 0.9795, 0.2948], ["O", 0.8517, 0.4774, 0.2831], ["O", 0.7457, 0.5438, 0.449], ["Si", 0.4163, 0.5963, 0.1604], ["O", 0.9045, 0.7123, 0.748], ["Si", 0.7897, 0.8901, 0.5621], ["P", 0.7395, 0.5737, 0.5704], ["O", 0.5843, 0.2023, 0.3181], ["O", 0.4192, 0.5656, 0.8355], ["O", 0.0776, 0.1619, 0.2613], ["Si", 0.0879, 0.0874, 0.369], ["Si", 0.4282, 0.2386, 0.8233], ["O", 0.7258, 0.9351, 0.2619], ["Si", 0.8179, 0.6613, 0.8294], ["O", 0.8608, 0.6065, 0.5902], ["O", 0.1977, 0.1076, 0.431], ["P", 0.4374, 0.9833, 0.4026], ["O", 0.4902, 0.6022, 0.556], ["P", 0.9899, 0.9467, 0.8796], ["O", 0.6175, 0.4278, 0.0157], ["O", 0.3354, 0.5531, 0.2509], ["Si", 0.8244, 0.2982, 0.999], ["Si", 0.8849, 0.0729, 0.0426], ["O", 0.1164, 0.5665, 0.1819], ["Si", 0.5239, 0.9521, 0.1069], ["Si", 0.6036, 0.1772, 0.1902], ["Si", 0.7395, 0.9145, 0.1354], ["O", 0.8139, 0.3719, 0.1024], ["O", 0.3301, 0.7295, 0.7444], ["O", 0.4233, 0.4127, 0.5515], ["O", 0.3105, 0.2704, 0.8615], ["O", 0.1718, 0.0465, 0.1011], ["Si", 0.8705, 0.1139, 0.496], ["O", 0.846, 0.6993, 0.9473], ["O", 0.2454, 0.3396, 0.6331], ["O", 0.4331, 0.7215, 0.171], ["O", 0.6805, 0.682, 0.5843], ["Si", 0.8088, 0.4408, 0.3982], ["O", 0.8926, 0.1979, 0.0351], ["O", 0.5681, 0.0617, 0.1571], ["O", 0.0583, 0.3156, 0.5877], ["O", 0.9806, 0.8544, 0.9623], ["Si", 0.3192, 0.603, 0.7613], ["Si", 0.4574, 0.6282, 0.9428], ["Si", 0.9094, 0.7721, 0.0299], ["Si", 0.4536, 0.7949, 0.2768], ["O", 0.5522, 0.2542, 0.1021], ["Si", 0.4072, 0.0112, 0.8917], ["O", 0.044, 0.6849, 0.6053], ["O", 0.1448, 0.1905, 0.955], ["O", 0.2114, 0.5702, 0.8195], ["O", 0.2126, 0.6805, 0.3558], ["O", 0.5299, 0.5361, 0.1723], ["O", 0.3266, 0.5417, 0.4481], ["O", 0.9744, 0.9201, 0.7694], ["Si", 0.1777, 0.0684, 0.9754], ["O", 0.0863, 0.5894, 0.9837], ["Si", 0.8336, 0.4848, 0.1565], ["Si", 0.9283, 0.3308, 0.5851], ["Si", 0.1226, 0.5119, 0.8882], ["O", 0.0211, 0.4895, 0.8155], ["O", 0.9868, 0.0959, 0.4448], ["O", 0.6276, 0.878, 0.0876], ["O", 0.7806, 0.141, 0.4074], ["O", 0.3872, 0.0154, 0.5127], ["O", 0.5792, 0.7966, 0.315], ["P", 0.0422, 0.595, 0.1002], ["O", 0.8347, 0.009, 0.5588], ["O", 0.4345, 0.2699, 0.6994], ["O", 0.9709, 0.0302, 0.1257], ["O", 0.7089, 0.8688, 0.6592], ["O", 0.4541, 0.1146, 0.8341], ["O", 0.8942, 0.3822, 0.6953], ["Si", 0.65, 0.8924, 0.3556], ["O", 0.8851, 0.3551, 0.9026], ["O", 0.9948, 0.7101, 0.1031], ["O", 0.7037, 0.4865, 0.6362], ["Si", 0.3205, 0.1167, 0.4554], ["Si", 0.6169, 0.5374, 0.0784], ["O", 0.1652, 0.4005, 0.9365], ["O", 0.53, 0.7798, 0.7139], ["P", 0.9338, 0.7042, 0.6274], ["O", 0.4485, 0.7519, 0.9106], ["O", 0.7737, 0.0232, 0.0767], ["O", 0.9104, 0.0318, 0.9224], ["O", 0.4748, 0.9766, 0.9928], ["O", 0.7089, 0.2563, 0.9612], ["Si", 0.5951, 0.3066, 0.9929], ["P", 0.313, 0.6259, 0.3527], ["O", 0.3603, 0.2242, 0.5053], ["Si", 0.4289, 0.7962, 0.7915], ["P", 0.1484, 0.2644, 0.6548], ["Si", 0.9042, 0.4392, 0.8086], ["Si", 0.079, 0.0531, 0.188], ["O", 0.7038, 0.7038, 0.7921], ["O", 0.7311, 0.3415, 0.3775], ["O", 0.9384, 0.5263, 0.0954], ["O", 0.8211, 0.5346, 0.8257], ["Si", 0.1869, 0.287, 0.8836], ["O", 0.4153, 0.6931, 0.3597], ["O", 0.5784, 0.6183, 0.9862], ["Si", 0.6517, 0.7573, 0.6885], ["O", 0.1733, 0.1531, 0.636], ["O", 0.3932, 0.877, 0.3727], ["O", 0.4497, 0.9052, 0.1968], ["O", 0.2928, 0.0438, 0.9343], ["O", 0.8854, 0.8037, 0.5708], ["P", 0.3981, 0.5345, 0.5502], ["O", 0.8774, 0.2142, 0.5747], ["O", 0.8289, 0.8274, 0.1106], ["O", 0.5598, 0.9836, 0.3994], ["O", 0.3806, 0.5827, 0.0367], ["Si", 0.7129, 0.2227, 0.3358], ["O", 0.7254, 0.8688, 0.4536], ["O", 0.1184, 0.2886, 0.7727], ["Si", 0.3669, 0.3093, 0.5996], ["O", 0.7324, 0.1981, 0.2087], ["O", 0.8988, 0.402, 0.482], ["O", 0.1019, 0.9913, 0.9068], ["O", 0.4028, 0.9196, 0.8037], ["O", 0.5127, 0.2989, 0.8966], ["O", 0.3885, 0.082, 0.3447], ["O", 0.733, 0.5598, 0.128], ["O", 0.3189, 0.5457, 0.646]]}, "structure_after_r2scan": {"lattice_angstrom": [[12.374, 0.224, 0.168], [0.224, 12.995, 0.204], [0.168, 0.204, 12.179]], "sites_fractional": [["O", 0.0997, 0.9815, 0.3013], ["O", 0.8694, 0.4625, 0.2835], ["O", 0.7473, 0.5338, 0.4453], ["Si", 0.4222, 0.6071, 0.1849], ["O", 0.9002, 0.6942, 0.7373], ["Si", 0.7985, 0.8891, 0.5747], ["P", 0.7567, 0.5772, 0.5637], ["O", 0.5689, 0.2117, 0.3206], ["O", 0.4286, 0.5791, 0.8557], ["O", 0.0636, 0.1532, 0.2397], ["Si", 0.0813, 0.0942, 0.3611], ["Si", 0.4415, 0.2405, 0.8067], ["O", 0.7147, 0.9289, 0.2714], ["Si", 0.8183, 0.6474, 0.8322], ["O", 0.8799, 0.613, 0.5574], ["O", 0.1827, 0.1329, 0.4242], ["P", 0.4265, 0.0073, 0.4224], ["O", 0.4985, 0.6105, 0.4907], ["P", 0.9842, 0.9406, 0.8731], ["O", 0.6096, 0.4175, 0.0157], ["O", 0.324, 0.5748, 0.2692], ["Si", 0.8421, 0.286, 0.0013], ["Si", 0.8787, 0.0578, 0.0436], ["O", 0.1156, 0.5436, 0.169], ["Si", 0.5056, 0.9551, 0.1142], ["Si", 0.5927, 0.1676, 0.1948], ["Si", 0.7293, 0.9119, 0.1407], ["O", 0.8288, 0.3529, 0.1102], ["O", 0.3328, 0.7381, 0.7571], ["O", 0.4223, 0.4335, 0.5213], ["O", 0.3229, 0.2689, 0.8587], ["O", 0.1745, 0.0295, 0.0906], ["Si", 0.8611, 0.1119, 0.5068], ["O", 0.8451, 0.7005, 0.9451], ["O", 0.2473, 0.3585, 0.6236], ["O", 0.475, 0.7097, 0.2202], ["O", 0.6911, 0.6823, 0.576], ["Si", 0.8086, 0.4287, 0.3967], ["O", 0.9012, 0.1776, 0.0322], ["O", 0.5445, 0.0559, 0.1789], ["O", 0.064, 0.296, 0.5786], ["O", 0.9887, 0.8464, 0.9585], ["Si", 0.3361, 0.613, 0.7684], ["Si", 0.4662, 0.6456, 0.9586], ["Si", 0.9089, 0.7686, 0.0279], ["Si", 0.4371, 0.8078, 0.2999], ["O", 0.5545, 0.2355, 0.0882], ["Si", 0.4109, 0.0178, 0.8771], ["O", 0.0617, 0.683, 0.6045], ["O", 0.1489, 0.1898, 0.9589], ["O", 0.2235, 0.5654, 0.8073], ["O", 0.15, 0.6611, 0.3529], ["O", 0.5148, 0.5146, 0.1807], ["O", 0.2958, 0.581, 0.471], ["O", 0.9739, 0.9141, 0.7592], ["Si", 0.1739, 0.0657, 0.9628], ["O", 0.0827, 0.5847, 0.9666], ["Si", 0.8394, 0.4664, 0.1558], ["Si", 0.9294, 0.3145, 0.5904], ["Si", 0.1303, 0.5069, 0.8741], ["O", 0.0346, 0.4817, 0.7936], ["O", 0.9728, 0.0999, 0.4365], ["O", 0.6149, 0.8837, 0.0922], ["O", 0.7602, 0.146, 0.429], ["O", 0.3746, 0.0419, 0.5369], ["O", 0.5592, 0.8125, 0.3541], ["P", 0.039, 0.5831, 0.0897], ["O", 0.8369, 0.0062, 0.5743], ["O", 0.443, 0.2854, 0.6802], ["O", 0.9692, 0.0065, 0.1234], ["O", 0.7247, 0.8536, 0.6804], ["O", 0.4629, 0.1172, 0.8149], ["O", 0.8994, 0.3703, 0.7016], ["Si", 0.6372, 0.9029, 0.3775], ["O", 0.9165, 0.346, 0.9111], ["O", 0.9916, 0.6966, 0.1019], ["O", 0.7312, 0.5012, 0.6501], ["Si", 0.3004, 0.142, 0.4784], ["Si", 0.6104, 0.5181, 0.0875], ["O", 0.1703, 0.3955, 0.9269], ["O", 0.5319, 0.7729, 0.6992], ["P", 0.9462, 0.7004, 0.6158], ["O", 0.4694, 0.764, 0.9133], ["O", 0.7618, 0.0223, 0.0851], ["O", 0.8899, 0.0114, 0.9195], ["O", 0.4617, 0.9922, 0.9953], ["O", 0.7259, 0.2606, 0.9528], ["Si", 0.6036, 0.3002, 0.9835], ["P", 0.2657, 0.6455, 0.3584], ["O", 0.3608, 0.2513, 0.482], ["Si", 0.4379, 0.8022, 0.7896], ["P", 0.1671, 0.2695, 0.6426], ["Si", 0.9175, 0.4314, 0.8118], ["Si", 0.0778, 0.0397, 0.1819], ["O", 0.6974, 0.6811, 0.7958], ["O", 0.7252, 0.3403, 0.369], ["O", 0.9333, 0.5201, 0.0813], ["O", 0.8336, 0.524, 0.8453], ["Si", 0.1959, 0.2819, 0.8828], ["O", 0.3329, 0.7436, 0.3594], ["O", 0.5854, 0.613, 0.0013], ["Si", 0.6589, 0.7474, 0.6885], ["O", 0.2249, 0.1695, 0.6121], ["O", 0.3862, 0.9047, 0.3944], ["O", 0.4227, 0.8947, 0.1939], ["O", 0.2847, 0.0437, 0.8987], ["O", 0.8992, 0.8045, 0.5643], ["P", 0.4052, 0.5542, 0.53], ["O", 0.8771, 0.2031, 0.5924], ["O", 0.8238, 0.8277, 0.1082], ["O", 0.5535, 0.0018, 0.4188], ["O", 0.38, 0.6254, 0.059], ["Si", 0.6998, 0.2225, 0.3405], ["O", 0.7214, 0.8798, 0.4721], ["O", 0.1326, 0.268, 0.765], ["Si", 0.3741, 0.3308, 0.5776], ["O", 0.7251, 0.1817, 0.2144], ["O", 0.8956, 0.3824, 0.4834], ["O", 0.0869, 0.0023, 0.8971], ["O", 0.4209, 0.9247, 0.7929], ["O", 0.5309, 0.2931, 0.8767], ["O", 0.3756, 0.0997, 0.3579], ["O", 0.727, 0.5308, 0.1402], ["O", 0.3712, 0.5609, 0.6538]]}, "run_times": ["r²SCAN and HSE06 on the channel's crystal in our DFT code (8 atoms): 46 s on 16 vCPUs (Intel Xeon).", "melt, quench and vibrations of the glass with PET-MAD, 6 runs (124 atoms): 1,257 to 6,115 s each on 4 vCPUs (AMD EPYC, Intel Xeon).", "r²SCAN relaxation of the glass in our DFT code, 6 runs (124 atoms): 129 to 330 s each on 16 vCPUs (AMD EPYC, Intel Xeon).", "levels of the glass in our DFT code, once with HSE06 and twice with dielectric-dependent PBE0, 6 runs (124 atoms): 301 to 378 s each on 16 vCPUs (AMD EPYC).", "melt and quench of the insulator on the channel with PET-MAD, 10 runs (255 atoms): 1,343 to 5,840 s each on 16 vCPUs (AMD EPYC).", "r²SCAN relaxation of the stack in our DFT code, 10 runs (255 atoms): 295 to 1,275 s each on 16 vCPUs (AMD EPYC, Intel Xeon)."]}